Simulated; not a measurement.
{"molecule": "CuS", "what": "The cross section and rate for the ionisation of copper monosulfide by electrons, with its polarisability, in the gas", "formula": "CuS", "about": "Each species is calculated as one molecule in vacuum, in its lowest form found. Molecules are chosen to fill series, and some have never been made.", "series": ["The ions of MS, in the gas"], "method": {"structure": "The lowest form found of the neutral, a doublet, from starts that the learned potential OrbMol-v2 proposed. It was relaxed in ωB97X-D3(BJ), in PySCF.", "cross_section": "The binary-encounter-Bethe (BEB) model of Kim and Rudd (Phys. Rev. A 50, 3954), a formula with no fitted constant, on the binding and kinetic energies of Hartree–Fock orbitals from PySCF 2.15.1. Those are in def2-TZVP. The level with the largest share (95%) of the orbital that ωB97X-D3(BJ)'s ion lacks is moved to ωB97M-V's vertical ionisation energy, as is any that lies above that, and the others keep Hartree–Fock's energies, which are often too deep. The rates depend strongly on those levels, so they're rougher than the peak. It's the total over all the ions that a collision gives, but leaves out excitation followed by autoionisation. Orbitals of like energies are listed together. Atoms beyond Ne have that basis uncontracted, and SBKJC core potentials, after Huo and Kim (Chem. Phys. Lett. 319, 576). Ionisation from those cores is left out.", "on_G₀W₀'s_levels": "The same sum, on ωB97X-D3(BJ)'s orbitals in that basis, with their binding energies from PySCF's G₀W₀ (density-fitted, by analytic continuation), and with no level moved. Each estimates a band of the photoelectron spectrum, without spin–orbit coupling, though beyond about 20 eV a real band often breaks up into satellites. Levels that DFT puts deeper than 40 eV only keep DFT's energies, and are marked so. A level's make-up is Löwdin's, in the free atoms' orbitals. Each spin has levels of its own, which only roughly stand for the ion's multiplets.", "dipole_and_polarisability": "ωB97M-V without its VV10 term, in PySCF, with all electrons in x2c-TZVPPall and diffuse functions. The polarisability is the electronic part alone, from the dipole in small static fields."}, "checks_against_measurements": ["On 1 measured peak cross section of a transition metal's compound, BEB on Hartree–Fock's levels is off by 0.30 Å² (2.0%), but that is too few to judge. BEB on G₀W₀'s levels is off by 9.7%.", "The rates, and the cross sections away from the peak, aren't checked.", "On 23 measured first photoelectron bands of transition metals' compounds (mostly closed shells), G₀W₀ is off by a mean of 0.25 eV (2.6%) and at most 0.7 eV, which passes the limit of 5% that was set beforehand. Their deeper levels aren't checked.", "On 16 measured polarisabilities (of hydrides, halides, three metallocenes and OsO4), ωB97M-V is off by a mean of 0.31 Å³ (3.6%), which passes the limit of 6% that was set beforehand, as do its trends. It had no case like this one, so this counts as unchecked."], "vertical_ionisation_energy_eV": {"ωB97M-V": 8.58, "PBE0-D3(BJ)": 8.57, "r²SCAN-D4": 8.58, "B2GP-PLYP-D3(BJ)": 8.54, "CCSD(T)": 8.56}, "Hartree–Fock_orbitals_[binding_eV,kinetic_eV,electrons]": [[8.5, 27.5, 1, "moved to the ionisation energy"], [9.0, 29.2, 1], [9.4, 33.9, 1], [9.9, 39.4, 1], [10.8, 39.5, 1], [14.3, 233.9, 3], [14.3, 253.8, 4], [14.7, 241.3, 3], [21.4, 18.5, 1], [24.2, 15.0, 1], [92.9, 137.1, 6], [141.5, 72.0, 2]], "BEB_cross_section_Å²": {"10 eV": 0.287, "12 eV": 1.01, "15 eV": 2.05, "20 eV": 3.56, "30 eV": 5.44, "50 eV": 6.87, "70 eV": 7.14, "100 eV": 6.96, "200 eV": 5.81, "500 eV": 3.74, "1000 eV": 2.4}, "its_peak": {"eV": 72, "Å²": 7.14}, "BEB_rate_coefficient_for_Maxwellian_electrons_m³_per_s": {"kT = 2 eV": {"value": 4.5e-16, "with_the_methods'_highest_and_lowest_ionisation_energies": [4.5e-16, 4.6e-16]}, "kT = 3 eV": {"value": 2.8e-15, "with_the_methods'_highest_and_lowest_ionisation_energies": [2.8e-15, 2.8e-15]}, "kT = 5 eV": {"value": 1.4e-14, "with_the_methods'_highest_and_lowest_ionisation_energies": [1.4e-14, 1.4e-14]}, "kT = 10 eV": {"value": 6e-14, "with_the_methods'_highest_and_lowest_ionisation_energies": [6e-14, 6e-14]}}, "on_G₀W₀'s_levels": {"G₀W₀_levels_[binding_eV,kinetic_eV,electrons,make-up]": [[8.5, 45.1, 1, "90% S 3p"], [8.9, 49.7, 1, "89% S 3p"], [9.4, 67.2, 1, "57% S 3p, 20% Cu 4s"], [9.8, 77.3, 2, "68% S 3p, 22% Cu 3d"], [11.0, 254.8, 5, "99% Cu 3d"], [11.4, 228.6, 2, "90% Cu 3d"], [11.5, 191.4, 1, "74% Cu 3d, 22% S 3p"], [11.7, 180.5, 1, "70% Cu 3d, 26% S 3p"], [11.7, 203.3, 1, "81% Cu 3d"], [19.6, 15.7, 1, "90% S 3s"], [20.7, 14.7, 1, "91% S 3s"], [79.6, 137.0, 6, "100% Cu 3p", "DFT's"], [123.4, 71.9, 2, "100% Cu 3s", "DFT's"]], "BEB_cross_section_Å²": {"10 eV": 0.233, "12 eV": 0.852, "15 eV": 1.92, "20 eV": 3.34, "30 eV": 5.32, "50 eV": 6.98, "70 eV": 7.47, "100 eV": 7.51, "200 eV": 6.58, "500 eV": 4.38, "1000 eV": 2.84}, "its_peak": {"eV": 88, "Å²": 7.54}, "BEB_rate_coefficient_for_Maxwellian_electrons_m³_per_s": {"kT = 2 eV": 4e-16, "kT = 3 eV": 2.6e-15, "kT = 5 eV": 1.3e-14, "kT = 10 eV": 5.8e-14}, "agreement": "Its first level, at 8.48 eV, is 1% below ωB97M-V's vertical ionisation energy without its spin–orbit shift. Its peak is 6% above that on Hartree–Fock's levels, and its rate at kT = 3 eV is 9% below theirs."}, "in_ωB97M-V": {"dipole_moment_D": 4.43, "mean_polarisability_Å³": 7.26}, "atoms_in_ωB97X-D3(BJ)_Å": "Cu 0.000 0.000 0.000; S 0.031 0.753 1.952", "run_times": ["ωB97X-D3(BJ) relaxations of a neutral species, with its vibrations, and its single points in four functionals and with spin–orbit coupling, and its ions at that structure, its Hartree–Fock orbitals and its dipole in small fields, in PySCF (2 atoms): 270 s on 4 vCPUs (AMD EPYC).", "ωB97X-D3(BJ) single points of a neutral and its cation, with the neutral's Hartree–Fock orbitals and G0W0 levels, in PySCF (2 atoms): 33 s on 4 vCPUs (Intel Xeon)."]}